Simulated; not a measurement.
{"film": "amorphous In–Ga–Zn oxide (In:Ga:Zn = 1:1:2)", "defect": "an oxygen vacancy", "method": "Plane-wave PAW DFT in VASP 6.6.1, with the potentials In_d, Ga_d_GW, Zn, O and H, at 450 eV, in a periodic amorphous cell of about 72 metal atoms, made self-consistent at the one k-point (¼, ¼, ¼). Each run begins with a rough one in PBEsol, which in a charged cell gives a BRMIX warning, as it starts from neutral atoms. Every run is a single point at a structure that r²SCAN relaxed in our DFT code, in a cell that a learned potential had quenched. A defect's structure is a minimum from a search about one site. It needn't be the lowest there, nor its charge the stable one. The cell has one defect for about 100 O, and a uniform background cancels any charge. Its O are matched to the perfect film's by the least movement, which also names any vacant site, and a distance from the defect is from the nearest of that site and its H. The O K edge is the absorption of X-rays by one O's 1s electron, in the dipole approximation, as the mean of three polarisations. The cell is made self-consistent, without spin, with a whole 1s electron or half of one taken from that O and from the cell, in the meta-GGA r²SCAN or LAK. With that density held, the empty levels are found at four special k-points. A line's energy is its level, plus the cost in total energy of the whole hole in the same functional, plus one constant for each method, which puts crystalline ZnO's highest peak at 537.6 eV, the median of seven published spectra, which span 1.1 eV. Lines are Gaussians, 1 eV wide at half height, and there are no vibrations or excitations of a second electron. Everything is for 528 to 548 eV. The edge is where the cross-section first reaches 0.25 Mb, the mean energy is weighted by it, and a peak is a maximum that stands out by 3% of the highest. An initial-state shift is the depth of r²SCAN's 1s level with no hole, less the mean in the perfect cell. For that, the levels of the half of the atoms that lie furthest from the defect are aligned with the perfect cell's. The O is the hydroxyl's, or at a vacancy the one within 4 Å whose level the vacancy changes most, up or down. It's compared with the O at the same site of the perfect film. A film's spectrum would be the mean over all its O. In, Ga and Zn count as bonded to O within 2.65, 2.35 and 2.5 Å, and to H within 2.45, 2.2 and 2.25, and H to O within 1.3.", "film's_making": "The film is modelled by 8 cubic, periodic and stoichiometric cells of 162 atoms, with no surface and no hydrogen of their own. A learned potential cooled each from a melt, at 30 K/ps from 1,900 to 700 K, at no pressure. Most compositions were cooled more slowly, but those like this one then tend to crystallise. r²SCAN relaxed the cells to zero pressure, though a cube keeps a shear stress of about 1 GPa, and aged them: it put a vacancy (neutral, and +2) or a proton at each O, or a hydride beside each metal atom, relaxed, undid that and relaxed again, and kept any form that was over 0.04 eV lower with no O–O or metal–metal bond. A wider search can still find lower ones. A sputtered or ALD film isn't made so, and its structure may differ.", "known_errors": "At three sites in r²SCAN with a whole hole, a 3×3×3 mesh in place of the four k-points changed the cross-section by 1% on average, and moved the edge and peaks by at most 0.1 eV, though a faint peak can come or go. No larger cell was tried, and no second code has repeated a spectrum.", "lab_check": "Six measured peaks of crystalline β-Ga₂O₃, In₂O₃ and Mg(OH)₂ were compared with our nearest ones. On the scale that we had fixed beforehand, from the highest peaks of ZnO and MgO, r²SCAN's with a whole hole were 1.0 eV off on average, or 30% of the peaks' spacing, which misses our bar of 15%. That matched different peaks of MgO, so after seeing the spectra we set the scale here on ZnO alone. On it the miss is 0.5 eV (15%) with a whole hole in either functional, which is no fresh test. Half a hole does as well on the oxides, but gives no separate first peak in the hydroxide. The heights weren't checked, and we found no measured spectrum of a film like these or of a defect.", "series": "O K edges: oxygen vacancies in amorphous In–Ga–Zn oxide (In:Ga:Zn = 1:1:2)", "cell": {"name": "cell 7, site 125", "atoms_with_no_defect": "In18 Ga18 Zn36 O90", "side_Å": 12.91, "film's_density_g/cm³": 5.67}, "charge": "0", "metals_about_the_vacant_site_in_the_perfect_film": "InZn2", "atoms_within_4_Å_of_the_defect_or_described_below,_by_their_numbers_in_this_cell,_xyz_in_Å": "the vacant site: 0.00 0.00 0.00; O 120: -1.17 0.98 -0.81; Zn 39: 1.79 0.27 0.67; Zn 50: -0.22 -1.78 -0.80; O 159: 1.30 -1.64 0.43; O 97: 1.39 2.02 -0.15; Ga 29: -0.15 2.49 -1.09; In 2: -2.36 1.08 0.88; O 157: -2.01 -1.94 -0.11; O 90: 1.65 0.85 2.54; O 133: -0.99 2.37 1.83; O 74: -0.47 -1.30 -2.87; Zn 68: -2.76 0.65 -2.11; Ga 18: 0.12 1.76 3.14; O 112: -3.05 -0.19 2.33; O 99: 3.83 -0.53 0.39; Zn 53: -1.69 -1.04 3.36; O 96: -1.16 -2.79 2.50", "O": "atom 74", "is": "the most changed O within 4 Å", "neighbours_(and_how_many_O_each_metal_has)": "Ga at 1.83 Å (4 O), Ga at 1.85 Å (4 O), Zn at 2.14 Å (4 O)", "from_the_defect_Å": 3.19, "in_the_perfect_film": "Ga at 1.79 Å (4 O), Ga at 1.80 Å (4 O)", "moved_from_there_Å": 0.36, "initial-state_shift_in_r²SCAN_eV": 0.2, "of_which_the_change_from_the_perfect_film_eV": 0.64, "absorption_in_the_perfect_film": {"cross-section_in_Mb_at_every_0.5_eV_from_528_eV": {"r²SCAN, whole hole": "0.00 0.00 0.00 0.00 0.00 0.03 0.09 0.19 0.31 0.47 0.67 0.80 0.89 0.99 0.98 0.94 0.88 0.81 0.73 0.70 0.66 0.60 0.55 0.56 0.56 0.49 0.44 0.41 0.39 0.36 0.31 0.30 0.32 0.33 0.30 0.29 0.31 0.32 0.35 0.40 0.41", "r²SCAN, half a hole": "0.00 0.00 0.00 0.00 0.01 0.04 0.09 0.16 0.26 0.41 0.54 0.65 0.82 0.97 1.10 1.06 0.96 0.96 0.96 0.93 0.86 0.75 0.74 0.77 0.70 0.63 0.60 0.57 0.52 0.44 0.39 0.40 0.41 0.37 0.33 0.35 0.35 0.36 0.39 0.42 0.43", "LAK, whole hole": "0.00 0.00 0.00 0.00 0.01 0.03 0.10 0.20 0.31 0.47 0.66 0.80 0.93 1.01 0.96 0.88 0.82 0.76 0.70 0.67 0.64 0.58 0.54 0.55 0.55 0.48 0.42 0.40 0.38 0.34 0.30 0.30 0.32 0.33 0.31 0.29 0.30 0.31 0.34 0.38 0.40"}, "peaks_in_eV_(and_Mb)": {"r²SCAN, whole hole": "534.6 (0.99), 544.3 (0.33)", "r²SCAN, half a hole": "535.1 (1.11), 539.4 (0.77)", "LAK, whole hole": "534.5 (1.01), 544.4 (0.33)"}, "edge_eV": {"r²SCAN, whole hole": 531.75, "r²SCAN, half a hole": 531.96, "LAK, whole hole": 531.73}, "mean_energy_eV": {"r²SCAN, whole hole": 538.34, "r²SCAN, half a hole": 538.68, "LAK, whole hole": 538.3}}, "absorption_with_the_defect": {"cross-section_in_Mb_at_every_0.5_eV_from_528_eV": {"r²SCAN, whole hole": "0.00 0.00 0.00 0.00 0.00 0.00 0.02 0.08 0.20 0.34 0.52 0.76 1.03 1.21 1.15 0.97 0.91 0.93 0.84 0.70 0.58 0.55 0.62 0.61 0.54 0.45 0.39 0.39 0.42 0.47 0.46 0.43 0.38 0.36 0.34 0.33 0.33 0.33 0.34 0.36 0.37", "r²SCAN, half a hole": "0.00 0.00 0.00 0.00 0.00 0.01 0.04 0.10 0.18 0.28 0.40 0.57 0.83 1.12 1.17 1.11 1.14 1.15 1.07 0.91 0.76 0.74 0.80 0.81 0.71 0.57 0.51 0.51 0.54 0.60 0.60 0.54 0.47 0.43 0.41 0.39 0.37 0.37 0.39 0.40 0.41", "LAK, whole hole": "0.00 0.00 0.00 0.00 0.00 0.00 0.03 0.09 0.22 0.37 0.56 0.78 1.02 1.18 1.12 0.94 0.86 0.89 0.80 0.65 0.55 0.54 0.59 0.59 0.52 0.45 0.38 0.38 0.41 0.45 0.45 0.42 0.37 0.35 0.34 0.33 0.33 0.32 0.32 0.34 0.36"}, "peaks_in_eV_(and_Mb)": {"r²SCAN, whole hole": "534.6 (1.22), 539.2 (0.63), 542.7 (0.47)", "r²SCAN, half a hole": "534.8 (1.19), 536.3 (1.15), 539.3 (0.82), 542.8 (0.61)", "LAK, whole hole": "534.6 (1.19), 539.2 (0.60), 542.7 (0.46)"}, "edge_eV": {"r²SCAN, whole hole": 532.17, "r²SCAN, half a hole": 532.36, "LAK, whole hole": 532.12}, "mean_energy_eV": {"r²SCAN, whole hole": 538.54, "r²SCAN, half a hole": 538.9, "LAK, whole hole": 538.49}}, "change_from_the_perfect_film_eV": {"edge": {"r²SCAN, whole hole": 0.43, "r²SCAN, half a hole": 0.39, "LAK, whole hole": 0.39}, "mean energy": {"r²SCAN, whole hole": 0.2, "r²SCAN, half a hole": 0.22, "LAK, whole hole": 0.19}}, "run_times": ["r²SCAN ground state, with core levels and field gradients, in VASP, 2 runs (161 to 162 atoms): 710 to 900 s each on 16 vCPUs (AMD EPYC).", "r²SCAN single point with a core hole, and its absorption at that density, in VASP, 2 runs (161 to 162 atoms): 1,507 to 2,084 s each on 16 vCPUs (AMD EPYC).", "r²SCAN single point with half a core hole, and its absorption at that density, in VASP, 2 runs (161 to 162 atoms): 2,533 to 3,312 s each on 16 vCPUs (AMD EPYC).", "LAK single point with a core hole, and its absorption at that density, in VASP, 2 runs (161 to 162 atoms): 1,660 to 2,846 s each on 16 vCPUs (AMD EPYC, Intel Xeon).", "LAK ground state, with core levels and field gradients, in VASP, 2 runs (161 to 162 atoms): 796 to 936 s each on 16 vCPUs (AMD EPYC, Intel Xeon)."]}